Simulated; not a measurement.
{"formula": "PrOF", "space_group": "R-3m", "property": "refractive index and optical absorption", "method": {"name": "r²SCAN by independent particles, moved to HSE06's gap, without excitons, local fields, phonons or spin–orbit coupling", "program": "our DFT code", "known_error": "We have no test with 4f electrons held in the core, and in our tests on 54 other crystals with direct gaps over 1.2 eV, it missed the refractive index measured below the gap by 3% on average."}, "notes": ["The 4f electrons of Pr are held in the core, so every transition from or to them is missing, and the real crystal can absorb light below these onsets.", "Coordinates of k are in the reciprocal axes of the conventional cell.", "The remaining notes are on the crystal's structure and ground state.", "Pr is calculated as trivalent, with its 4f electrons held in the core, so their moment and levels are left out. Its PAW file is pslibrary's, regenerated with an added f projector that was set by agreement with VASP.", "Pr's filled 4f level can really lie above the anions' bands, and narrow the gap greatly.", "The gap in r²SCAN is usually too narrow, unless a real 4f level lies inside it."], "values": {"refractive_index_at_long_wavelengths": 1.82, "electronic_permittivity": 3.29, "refractive_index_at_589_nm": 1.84, "refractive_index_at_589_nm_by_polarisation": {"across c": 1.85, "along c": 1.82}, "birefringence_at_long_wavelengths": 0.031, "birefringence_at_589_nm": 0.033, "abbe_number": 51, "onset_of_direct_absorption_at_1_per_μm_eV": 5.95, "onset_above_band_gap_eV": 0.03, "onset_of_direct_absorption_at_10_per_μm_eV": 6.89, "direct_absorption_at_589_nm_per_μm": 0, "efficiency_of_an_ideal_solar_cell_0.5_μm_thick_by_direct_absorption_percent": 0.0}, "structure": {"cell": {"a": 4.009, "c": 19.956}, "sites": [["Pr", "6c", 0, 0, 0.2421], ["O", "6c", 0, 0, 0.1217], ["F", "6c", 0, 0, 0.3698]], "relaxed_in": "r²SCAN", "starting_structure": "a calculated one from the Materials Project"}, "ground_state": {"method": "r²SCAN", "program": "our DFT code", "energy_above_hull_meV_per_atom": 0, "magnetic_order_without_4f_moments": "none"}, "notes_on_the_results": {"notes": ["Every transition is moved up by 1.07 eV, which makes the least direct gap 5.92 eV, as in HSE06. That is also its band gap.", "The transition across r²SCAN's least direct gap, at a point near k = (0.33, 0.34, 0.02), is weak: its Kane energy 2|p|²/m is 0.13 eV, as a mean over polarisations (0.00 across c and 0.39 along c). The first transition at that point whose mean Kane energy is 1 eV or more lies 1.16 eV higher.", "Some polarisation reaches 1 per μm at 5.92 eV, and at 6.69 eV all of them do, a spread of 0.78 eV. By axis, it is first reached at 6.69 eV across c and 5.92 eV along c.", "Up to 13 eV, the mean ε₂, smoothed by 0.1 eV, has 5 peaks, of which the lowest in energy and the most prominent are 1.8 at 7.2 eV, 4.6 at 8.6 eV, 4.5 at 9.4 eV and 6.2 at 11.0 eV.", "The onsets share the error of HSE06's gap. In our tests on crystals other than halides to which it gave 4 to 6 eV, HSE06 missed 14 measured band gaps by 0.4 eV on average, nearly always too narrow, and 28 edges of absorption by as much, either way."]}, "run_times": {"this_property": ["Our DFT code, HSE06 single point with band energies (6 atoms, 64 k-points, bands at 3 k-points): 19 s on 16 vCPUs (AMD EPYC).", "Our DFT code, r²SCAN single point with independent-particle optics, 2 runs (6 atoms, 196 k-points): 9 s (1 k-point for the optics, 23 empty bands) and 3.0 min (30 empty bands, k·p interpolation between the k-points) on 4 vCPUs (Intel Xeon).", "Together these used 17 vCPU-minutes."]}}